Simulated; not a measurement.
{"material": "Ti₂N on 4H-SiC(0001)", "family": "contacts to silicon carbide", "design": {"semiconductor": "4H-SiC", "face": "(0001)", "contact": "Ti2N"}, "name": "Ti₂N on 4H-SiC(0001)", "semiconductor": "4H-SiC", "semiconductor_face": "(0001)", "contact": "Ti2N", "contact_structure": "relaxed from COD 1100031", "contact_space_group": "P4_2/mnm", "spin": "none, so any magnetic order is left out", "terminating_element": null, "segregated_element": null, "method": "Periodic cells of alternating semiconductor and contact, each with two interfaces and its own orientation of the contact, which takes the strain. The learned potential PET-MAD chose each cell's endings and arrangement. Our DFT code then relaxed all but the semiconductor's middle in r²SCAN (PAW, 480 eV). A barrier joins r²SCAN's Fermi level to the bulk's HSE06 band edges through the electrostatic potential in that middle, with spin–orbit coupling in the valence edge. It is the named face's, and the interface energy is the mean of that face's and the opposite one's. The interface energy is against the bulk semiconductor and the strained contact, whose strain energy is the learned potential's, at the chemical potentials given, which are in the middle of any range that is left free, and against the pure element for any added atoms. That with no reservoir has each cell at the potentials that favour it least, of those that the two crystals allow. A relaxation has settled once its forces are under 0.12 eV/Å and the next step promises under 0.03 eV, or once they are under 0.35 eV/Å and two steps have gained under 0.03 eV.", "check_against_measurements": {"summary": "This method failed its comparison with measurements on such contacts. Against 8 published barriers of cleanly laid or reacted contacts on bare 6H-SiC, it was 0.39 eV off (root mean square), and 0.18 eV too high on average. Seven more, on oxygen-covered 3C-SiC, were 0.71 eV too low. Over all 15, the difference between two contacts was 0.51 eV off, which is worse than the 0.41 eV of predicting none, and had the right sign in only 12 of 23 pairs that differ by 0.2 eV or more. Most compounds, and interface energies, are unchecked. The calculated gaps are 0.11 to 0.14 eV under the measured ones in Hara's thesis (Kyoto University). So these values are this method's, and aren't known to be a real contact's.", "properties": {}}, "notes": ["with one cell, the barrier is that of the arrangement found, and another search could give a different one", "on this polar face the barrier is rough, as the potential's slope in the semiconductor's middle is followed in a straight line to the face", "every interface is clean and at 0 K; the search lets the outer 3 to 4 Å of each crystal mix, which for a reactive metal can take up most or all of the contact, as that may be only 11 Å thick", "the search is short and can miss the lowest arrangement, and the barriers have no image lowering or band bending", "the k-mesh is shifted to leave out the zone's centre, so states at a band's very edge aren't sampled; a negative barrier means that the Fermi level lies in the band, and its size is rough", "VASP supplied the band edges' small steps from the k-mesh to the true extrema, and the spin–orbit shift", "the search could add or remove outer atoms, so the element that meets the contact needn't be the one that usually ends this face"], "electron_barrier_eV": 1.26, "hole_barrier_eV": 1.88, "hse06_band_gap_eV": 3.14, "interface_energy_J_per_m2": 1.62, "interface_energy_with_no_reservoir_J_per_m2": 1.88, "values_are": "means over the cells", "cells_without_a_result": 0, "barrier_standard_error_eV": 0.27, "barrier_standard_error_is": "from the 0.27 eV by which such a contact's cells usually scatter", "chemical_potentials_against_the_elements_eV": {"Si": -0.36, "C": -0.36, "Ti": -1.1, "N": -2.2}, "cells": [{"contact_face": "(210)", "contact_strains_percent": [1.8, -3.5], "area_angstrom2": 65.5, "formula": "C72N25Si72Ti48", "electron_barrier_eV": 1.26, "hole_barrier_eV": 1.88, "interface_energy_J_per_m2": 1.62, "rough_electron_barrier_at_the_opposite_face_eV": 0.56, "k_mesh": [4, 4, 1], "largest_force_eV_per_angstrom": 0.088, "relaxation_settled": true, "thickest_mixed_layer_angstrom": 0.0, "contact_atoms": 73, "contact_atoms_over_3.6_angstrom_from_the_semiconductors": 46, "structure_from_the_learned_potential": {"lattice_angstrom": [[6.152, 0.0, 0.0], [0.0, 10.655, 0.0], [-2.102, 5.47, 36.127]], "species": ["Ti", "Ti", "N", "N", "Ti", "Ti", "Ti", "Ti", "Ti", "Ti", "N", "N", "N", "N", "N", "Ti", "Ti", "Ti", "Ti", "Ti", "Ti", "Ti", "Ti", "C", "C", "C", "C", "C", "C", "C", "C", "Si", "Si", "Si", "Si", "Si", "Si", "Si", "Si", "C", "C", "C", "C", "C", "C", "C", "C", "Si", "Si", "Si", "Si", "Si", "Si", "Si", "Si", "C", "C", "C", "C", "C", "C", "C", "C", "Si", "Si", "Si", "Si", "Si", "Si", "Si", "Si", "C", "C", "C", "C", "C", "C", "C", "C", "Si", "Si", "Si", "Si", "Si", "Si", "Si", "Si", "C", "C", "C", "C", "C", "C", "C", "C", "Si", "Si", "Si", "Si", "Si", "Si", "Si", "Si", "C", "C", "C", "C", "C", "C", "C", "C", "Si", "Si", "Si", "Si", "Si", "Si", "Si", "Si", "C", "C", "C", "C", "C", "C", "C", "C", "Si", "Si", "Si", "Si", "Si", "Si", "Si", "Si", "C", "C", "C", "C", "C", "C", "C", "C", "Si", "Si", "Si", "Si", "Si", "Si", "Si", "Si", "C", "C", "C", "C", "C", "C", "C", "C", "Si", "Si", "Si", "Si", "Si", "Si", "Si", "Si", "N", "N", "N", "N", "Ti", "Ti", "Ti", "Ti", "Ti", "Ti", "Ti", "Ti", "N", "N", "Ti", "Ti", "Ti", "Ti", "N", "N", "Ti", "Ti", "Ti", "Ti", "N", "N", "Ti", "Ti", "Ti", "Ti", "N", "N", "Ti", "Ti", "Ti", "Ti", "N", "N", "Ti", "Ti", "Ti", "Ti", "N", "N", "Ti", "Ti", "Ti", "Ti", "N", "N"], "cartesian_positions_angstrom": [[2.009, 2.433, -14.527], [5.007, 2.414, -14.465], [3.67, 3.94, -14.368], [0.552, 3.817, -14.328], [1.095, 7.887, -14.391], [4.181, 7.886, -14.382], [0.193, 10.525, -14.282], [3.27, 10.578, -14.246], [2.237, 5.279, -14.214], [5.337, 5.269, -14.206], [2.784, 7.072, -13.148], [3.289, 1.635, -13.143], [5.861, 7.083, -13.135], [1.56, 9.699, -13.066], [4.62, 9.685, -13.061], [3.389, 3.539, -12.257], [0.293, 3.595, -12.204], [1.637, 0.872, -12.01], [6.056, 8.847, -12.02], [2.966, 8.814, -12.018], [4.693, 0.85, -11.971], [1.361, 6.275, -11.933], [4.441, 6.282, -11.926], [1.581, 2.664, -10.463], [4.646, 2.661, -10.455], [3.084, 10.65, -10.416], [3.064, 5.331, -10.409], [6.141, 5.33, -10.407], [0.014, 10.644, -10.4], [1.507, 7.994, -10.386], [4.582, 7.993, -10.385], [4.625, 4.422, -9.781], [0.032, 1.793, -9.784], [1.554, 4.425, -9.779], [3.102, 1.794, -9.757], [1.536, 9.768, -9.721], [4.61, 9.765, -9.72], [6.128, 7.1, -9.709], [3.051, 7.102, -9.707], [0.008, 1.777, -7.897], [4.611, 4.435, -7.894], [1.536, 4.434, -7.893], [3.082, 1.775, -7.884], [1.54, 9.766, -7.858], [4.614, 9.766, -7.859], [6.144, 7.1, -7.852], [3.068, 7.101, -7.85], [-0.0, 3.55, -7.249], [3.076, 3.552, -7.245], [4.621, 0.894, -7.24], [1.541, 0.893, -7.24], [4.608, 6.202, -7.229], [1.532, 6.202, -7.228], [-0.0, 8.878, -7.22], [3.075, 8.879, -7.218], [3.076, 8.879, -5.344], [0.001, 8.879, -5.345], [4.616, 0.889, -5.357], [3.075, 3.552, -5.359], [1.539, 0.89, -5.356], [0.0, 3.551, -5.36], [4.612, 6.211, -5.349], [1.536, 6.213, -5.35], [4.614, 9.768, -4.716], [1.538, 9.77, -4.716], [0.001, 1.777, -4.72], [4.614, 4.435, -4.72], [3.077, 1.777, -4.721], [1.537, 4.437, -4.72], [-0.002, 7.1, -4.716], [3.075, 7.1, -4.716], [4.614, 9.767, -2.836], [1.538, 9.767, -2.836], [0.0, 1.776, -2.836], [4.614, 4.44, -2.836], [3.076, 1.776, -2.836], [1.538, 4.44, -2.836], [0.0, 7.103, -2.836], [3.076, 7.103, -2.836], [0.0, 0.0, -2.205], [3.076, 0.0, -2.205], [1.538, 2.664, -2.205], [0.0, 5.327, -2.205], [4.614, 2.664, -2.205], [3.076, 5.327, -2.205], [1.538, 7.991, -2.205], [4.614, 7.991, -2.205], [0.0, 0.0, -0.312], [3.076, 0.0, -0.312], [1.538, 2.664, -0.312], [0.0, 5.327, -0.312], [4.614, 2.664, -0.312], [3.076, 5.327, -0.312], [1.538, 7.991, -0.312], [4.614, 7.991, -0.312], [4.614, 9.767, 0.312], [1.538, 9.767, 0.312], [0.0, 1.776, 0.312], [4.614, 4.44, 0.312], [3.076, 1.776, 0.312], [1.538, 4.44, 0.312], [0.0, 7.103, 0.312], [3.076, 7.103, 0.312], [4.614, 9.767, 2.199], [1.538, 9.767, 2.199], [0.0, 1.776, 2.199], [4.614, 4.44, 2.199], [3.076, 1.776, 2.199], [1.538, 4.44, 2.199], [0.0, 7.103, 2.199], [3.076, 7.103, 2.199], [3.076, 8.879, 2.83], [0.0, 8.879, 2.83], [4.614, 0.888, 2.83], [3.076, 3.552, 2.83], [1.538, 0.888, 2.83], [0.0, 3.552, 2.83], [4.614, 6.215, 2.83], [1.538, 6.215, 2.83], [3.077, 8.867, 4.716], [0.0, 8.867, 4.716], [4.614, 0.89, 4.721], [3.077, 3.565, 4.741], [1.538, 0.889, 4.721], [0.0, 3.565, 4.741], [4.614, 6.22, 4.747], [1.538, 6.219, 4.746], [4.614, 9.755, 5.314], [1.539, 9.754, 5.314], [0.001, 1.783, 5.334], [4.614, 4.452, 5.371], [3.076, 1.783, 5.333], [1.538, 4.451, 5.371], [0.001, 7.102, 5.372], [3.076, 7.102, 5.372], [1.539, 9.744, 7.182], [4.614, 9.746, 7.182], [0.001, 1.786, 7.22], [3.077, 1.786, 7.22], [1.539, 4.456, 7.295], [4.615, 4.458, 7.295], [0.0, 7.102, 7.295], [3.078, 7.102, 7.295], [0.001, 10.633, 7.772], [3.076, 10.633, 7.773], [1.539, 2.666, 7.856], [4.614, 2.668, 7.855], [4.614, 8.006, 7.9], [1.539, 8.004, 7.9], [0.002, 5.335, 7.941], [3.076, 5.335, 7.941], [3.075, 10.609, 9.61], [-0.001, 10.609, 9.61], [1.539, 2.646, 9.77], [4.615, 2.646, 9.769], [4.611, 8.005, 9.823], [1.535, 8.005, 9.823], [0.001, 5.305, 9.926], [3.077, 5.305, 9.926], [3.077, 1.67, 10.248], [0.001, 1.67, 10.248], [1.537, 9.825, 10.368], [4.613, 9.825, 10.368], [-0.002, 7.139, 10.46], [3.074, 7.139, 10.46], [4.616, 4.39, 10.498], [1.54, 4.391, 10.498], [0.002, 1.346, 11.952], [3.077, 1.346, 11.952], [4.618, 4.368, 12.352], [1.542, 4.368, 12.352], [1.538, 8.27, 12.458], [4.614, 8.27, 12.458], [3.083, 3.046, 12.812], [0.008, 3.046, 12.812], [1.543, 0.448, 12.911], [4.619, 0.449, 12.911], [0.002, 5.867, 12.8], [3.078, 5.867, 12.8], [3.071, 7.714, 13.776], [-0.004, 7.714, 13.776], [3.08, 9.565, 14.772], [0.004, 9.565, 14.773], [4.625, 4.28, 14.825], [1.55, 4.28, 14.825], [4.624, 0.32, 15.013], [1.548, 0.32, 15.013], [4.604, 7.113, 15.083], [1.529, 7.113, 15.083], [0.017, 1.744, 15.251], [3.093, 1.744, 15.252], [0.026, 3.637, 16.133], [3.102, 3.637, 16.133], [-0.021, 5.508, 17.027], [3.057, 5.508, 17.032], [4.623, 10.754, 17.091], [1.548, 10.753, 17.092], [4.586, 6.907, 17.198], [1.51, 6.907, 17.194], [4.662, 3.04, 17.425], [1.586, 3.042, 17.426], [-0.028, 8.3, 17.416], [3.05, 8.3, 17.412], [0.01, 10.168, 18.386], [3.091, 10.169, 18.387], [0.089, 1.394, 19.35], [3.169, 1.396, 19.354], [4.492, 6.68, 19.307], [1.431, 6.681, 19.294], [4.708, 2.797, 19.552], [1.631, 2.79, 19.552], [4.618, 9.556, 19.68], [1.55, 9.554, 19.671], [0.052, 4.198, 19.629], [3.126, 4.196, 19.638], [-0.214, 6.085, 20.555], [2.856, 6.086, 20.566]]}, "structure_relaxed_in_r2scan": {"lattice_angstrom": [[6.152, 0.0, 0.0], [0.0, 10.655, 0.0], [-2.145, 5.282, 36.16]], "species": ["Ti", "Ti", "N", "N", "Ti", "Ti", "Ti", "Ti", "Ti", "Ti", "N", "N", "N", "N", "N", "Ti", "Ti", "Ti", "Ti", "Ti", "Ti", "Ti", "Ti", "C", "C", "C", "C", "C", "C", "C", "C", "Si", "Si", "Si", "Si", "Si", "Si", "Si", "Si", "C", "C", "C", "C", "C", "C", "C", "C", "Si", "Si", "Si", "Si", "Si", "Si", "Si", "Si", "C", "C", "C", "C", "C", "C", "C", "C", "Si", "Si", "Si", "Si", "Si", "Si", "Si", "Si", "C", "C", "C", "C", "C", "C", "C", "C", "Si", "Si", "Si", "Si", "Si", "Si", "Si", "Si", "C", "C", "C", "C", "C", "C", "C", "C", "Si", "Si", "Si", "Si", "Si", "Si", "Si", "Si", "C", "C", "C", "C", "C", "C", "C", "C", "Si", "Si", "Si", "Si", "Si", "Si", "Si", "Si", "C", "C", "C", "C", "C", "C", "C", "C", "Si", "Si", "Si", "Si", "Si", "Si", "Si", "Si", "C", "C", "C", "C", "C", "C", "C", "C", "Si", "Si", "Si", "Si", "Si", "Si", "Si", "Si", "C", "C", "C", "C", "C", "C", "C", "C", "Si", "Si", "Si", "Si", "Si", "Si", "Si", "Si", "N", "N", "N", "N", "Ti", "Ti", "Ti", "Ti", "Ti", "Ti", "Ti", "Ti", "N", "N", "Ti", "Ti", "Ti", "Ti", "N", "N", "Ti", "Ti", "Ti", "Ti", "N", "N", "Ti", "Ti", "Ti", "Ti", "N", "N", "Ti", "Ti", "Ti", "Ti", "N", "N", "Ti", "Ti", "Ti", "Ti", "N", "N", "Ti", "Ti", "Ti", "Ti", "N", "N"], "cartesian_positions_angstrom": [[2.034, 2.439, -14.553], [5.083, 2.451, -14.483], [3.675, 3.941, -14.38], [0.565, 3.84, -14.326], [1.096, 7.869, -14.395], [4.177, 7.892, -14.381], [0.21, 10.533, -14.262], [3.321, 10.616, -14.269], [2.255, 5.295, -14.181], [5.354, 5.297, -14.181], [2.802, 7.084, -13.173], [3.291, 1.66, -13.158], [5.865, 7.081, -13.171], [1.552, 9.69, -13.078], [4.602, 9.671, -13.069], [3.428, 3.563, -12.279], [0.298, 3.608, -12.204], [1.528, 0.918, -12.07], [6.046, 8.799, -12.042], [2.945, 8.804, -12.038], [4.667, 0.868, -11.973], [1.402, 6.274, -11.926], [4.48, 6.266, -11.927], [1.568, 2.664, -10.455], [4.627, 2.662, -10.449], [3.081, 10.661, -10.411], [3.068, 5.336, -10.406], [6.147, 5.334, -10.403], [0.007, 10.65, -10.409], [1.514, 7.995, -10.381], [4.59, 7.993, -10.38], [4.62, 4.422, -9.8], [0.02, 1.796, -9.804], [1.552, 4.423, -9.792], [3.084, 1.794, -9.781], [1.536, 9.78, -9.754], [4.607, 9.77, -9.744], [6.132, 7.095, -9.723], [3.055, 7.096, -9.722], [0.003, 1.778, -7.896], [4.611, 4.435, -7.892], [1.535, 4.434, -7.889], [3.078, 1.777, -7.884], [1.54, 9.768, -7.869], [4.614, 9.769, -7.865], [6.147, 7.1, -7.852], [3.071, 7.101, -7.85], [-0.002, 3.55, -7.256], [3.075, 3.55, -7.252], [4.617, 0.895, -7.25], [1.539, 0.893, -7.25], [4.61, 6.202, -7.237], [1.533, 6.202, -7.236], [0.001, 8.88, -7.234], [3.074, 8.881, -7.232], [3.075, 8.876, -5.344], [-0.0, 8.877, -5.345], [4.615, 0.887, -5.354], [3.075, 3.549, -5.354], [1.537, 0.887, -5.353], [-0.001, 3.549, -5.356], [4.612, 6.209, -5.346], [1.536, 6.209, -5.346], [4.614, 9.768, -4.722], [1.538, 9.768, -4.722], [-0.0, 1.776, -4.725], [4.613, 4.435, -4.724], [3.076, 1.776, -4.726], [1.537, 4.435, -4.724], [-0.001, 7.1, -4.722], [3.075, 7.099, -4.721], [4.614, 9.767, -2.836], [1.538, 9.767, -2.836], [0.0, 1.776, -2.836], [4.614, 4.44, -2.836], [3.076, 1.776, -2.836], [1.538, 4.44, -2.836], [0.0, 7.103, -2.836], [3.076, 7.103, -2.836], [0.0, 0.0, -2.205], [3.076, 0.0, -2.205], [1.538, 2.664, -2.205], [0.0, 5.327, -2.205], [4.614, 2.664, -2.205], [3.076, 5.327, -2.205], [1.538, 7.991, -2.205], [4.614, 7.991, -2.205], [0.0, 0.0, -0.312], [3.076, 0.0, -0.312], [1.538, 2.664, -0.312], [0.0, 5.327, -0.312], [4.614, 2.664, -0.312], [3.076, 5.327, -0.312], [1.538, 7.991, -0.312], [4.614, 7.991, -0.312], [4.614, 9.767, 0.312], [1.538, 9.767, 0.312], [0.0, 1.776, 0.312], [4.614, 4.44, 0.312], [3.076, 1.776, 0.312], [1.538, 4.44, 0.312], [0.0, 7.103, 0.312], [3.076, 7.103, 0.312], [4.614, 9.767, 2.199], [1.538, 9.767, 2.199], [0.0, 1.776, 2.199], [4.614, 4.44, 2.199], [3.076, 1.776, 2.199], [1.538, 4.44, 2.199], [0.0, 7.103, 2.199], [3.076, 7.103, 2.199], [3.076, 8.879, 2.83], [0.0, 8.879, 2.83], [4.614, 0.888, 2.83], [3.076, 3.552, 2.83], [1.538, 0.888, 2.83], [0.0, 3.552, 2.83], [4.614, 6.215, 2.83], [1.538, 6.215, 2.83], [3.076, 8.871, 4.709], [0.001, 8.871, 4.709], [4.614, 0.889, 4.715], [3.076, 3.562, 4.728], [1.538, 0.89, 4.715], [0.001, 3.562, 4.728], [4.614, 6.22, 4.732], [1.538, 6.22, 4.732], [4.614, 9.759, 5.326], [1.538, 9.759, 5.326], [0.001, 1.784, 5.339], [4.614, 4.452, 5.366], [3.076, 1.784, 5.339], [1.538, 4.452, 5.367], [0.0, 7.106, 5.369], [3.076, 7.106, 5.369], [1.539, 9.756, 7.187], [4.614, 9.756, 7.187], [0.001, 1.789, 7.218], [3.077, 1.79, 7.218], [1.539, 4.46, 7.268], [4.614, 4.459, 7.268], [0.001, 7.109, 7.27], [3.076, 7.109, 7.27], [0.001, 10.644, 7.801], [3.077, 10.644, 7.801], [1.539, 2.677, 7.862], [4.615, 2.677, 7.862], [4.614, 8.008, 7.9], [1.538, 8.009, 7.9], [0.0, 5.344, 7.923], [3.077, 5.344, 7.923], [3.077, 10.638, 9.638], [0.001, 10.638, 9.638], [1.54, 2.671, 9.769], [4.615, 2.671, 9.769], [4.614, 8.017, 9.8], [1.538, 8.017, 9.799], [0.001, 5.337, 9.858], [3.076, 5.337, 9.858], [3.078, 1.7, 10.271], [0.002, 1.699, 10.27], [1.539, 9.834, 10.408], [4.615, 9.834, 10.408], [0.0, 7.155, 10.502], [3.075, 7.155, 10.503], [4.614, 4.443, 10.467], [1.539, 4.443, 10.467], [0.004, 1.4, 12.001], [3.08, 1.401, 12.0], [4.615, 4.445, 12.313], [1.539, 4.445, 12.313], [1.537, 8.331, 12.602], [4.611, 8.331, 12.6], [3.079, 3.155, 12.712], [0.002, 3.156, 12.709], [1.543, 0.507, 12.946], [4.619, 0.507, 12.947], [0.0, 5.928, 13.031], [3.075, 5.927, 13.033], [3.073, 7.786, 13.875], [-0.005, 7.787, 13.875], [3.078, 9.621, 14.813], [0.007, 9.622, 14.812], [4.62, 4.208, 14.847], [1.544, 4.207, 14.844], [4.62, 0.348, 15.038], [1.548, 0.35, 15.038], [4.606, 7.187, 15.172], [1.53, 7.19, 15.173], [0.012, 1.72, 15.343], [3.087, 1.721, 15.344], [0.016, 3.613, 16.158], [3.091, 3.614, 16.16], [-0.025, 5.479, 16.986], [3.065, 5.479, 16.989], [4.632, 10.627, 17.12], [1.551, 10.628, 17.121], [4.59, 6.85, 17.254], [1.515, 6.846, 17.241], [4.647, 3.042, 17.466], [1.568, 3.045, 17.461], [-0.022, 8.187, 17.534], [3.059, 8.19, 17.525], [0.013, 10.066, 18.431], [3.092, 10.066, 18.428], [0.085, 1.302, 19.294], [3.159, 1.302, 19.292], [4.502, 6.486, 19.345], [1.447, 6.486, 19.311], [4.696, 2.679, 19.557], [1.624, 2.674, 19.559], [4.611, 9.487, 19.731], [1.54, 9.482, 19.728], [0.045, 4.02, 19.695], [3.106, 4.025, 19.698], [-0.195, 5.913, 20.56], [2.868, 5.928, 20.605]]}}], "notes_on_the_results": {"notes": ["the search could add or remove atoms at the chemical potentials given, as if from a reservoir, and the interface energy includes what that gained; had the two crystals been their only source, with pure elements left over, the same cells would give 1.88 J/m², or less if those elements reacted in turn"]}, "run_times": ["structure search with the learned potential PET-MAD, 2 runs (201 to 217 atoms): 1,155 to 1,157 s each on 16 vCPUs (AMD EPYC).", "r²SCAN relaxation in our DFT code (217 atoms): 517 s on 16 vCPUs (Intel Xeon).", "r²SCAN single point in our DFT code (217 atoms): 1,936 s on 16 vCPUs (Intel Xeon)."]}